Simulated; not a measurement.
{"formula": "Sc2Rh5CuB2", "space_group": "P4/mbm", "property": "relaxed structure and formation energy", "method": {"name": "r²SCAN", "program": "dft", "known_error": "On alloys and other crystals with few anions or none in our tests, it missed measured formation enthalpies by 0.05 eV per atom and volumes by 1.5% on average. Its competing phases and elements may have used one too. Put on one zero, their energies agreed within 0.13 meV per atom in nine of ten, but about one magnetic run in fifty ended in another state."}, "notes": ["A learned potential took the relaxation's first steps, and DFT finished it. No distortion of lower symmetry was looked for, except any that an order of spins or orbitals brings, so the crystal may be unstable against one.", "The hull is built from a list of measured and predicted phases of these elements, in the same method. Most of those were relaxed by a learned potential and then loosely by DFT, which in a few left the potential's cell as it was.", "In our tests the cohesive energies of 22 transition metals missed by 0.4 eV per atom on average, and a compound carries its elements' errors in proportion.", "The states at the Fermi level are averaged over about 0.1 eV.", "A label such as Rh1 counts that element's sites, in the structure's order.", "Our list of phases has no other structure of this formula, so none was compared."], "structure": {"cell": {"a": 9.216, "c": 3.049}, "sites": [["Sc", "4g", 0.1751, 0.6751, 0], ["Rh", "2c", 0, 0.5, 0.5], ["Rh", "8j", 0.0711, 0.2156, 0.5], ["Cu", "2a", 0, 0, 0], ["B", "4g", 0.373, 0.873, 0]], "relaxed_in": "r²SCAN", "before_relaxation": {"source": "a calculated one from the Materials Cloud three-dimensional crystals database, as copied in the data set Massive Atomic Diversity", "space_group": "P4/mbm", "cell": {"a": 9.15, "c": 3.032}, "sites": [["Sc", "4g", 0.1753, 0.6753, 0], ["Rh", "2c", 0, 0.5, 0.5], ["Rh", "8j", 0.0708, 0.2153, 0.5], ["Cu", "2a", 0, 0, 0], ["B", "4g", 0.3732, 0.8732, 0]]}}, "values": {"formation_energy_eV_per_atom": -0.779, "energy_above_hull_meV_per_atom": 0, "cohesive_energy_eV_per_atom": 5.93, "band_gap_eV": 0.0, "states_at_fermi_level_per_eV_per_atom": 0.5, "unenhanced_sommerfeld_coefficient_mJ_per_K2_per_mol_of_atoms": 1.19, "density_g_per_cm3": 8.84, "volume_Å3_per_atom": 12.95, "magnetic_order": "none", "dimensions_of_bonding": 3, "is_polar": false, "nearest_neighbours_Å": {"Rh–B": 2.17, "Sc–B": 2.58, "Rh–Cu": 2.59}, "neighbours": {"Sc": "3 B (1 at 2.58 and 2 at 2.82 Å), 10 Rh (2 at 2.74, 4 at 2.82 and 4 at 2.91 Å) and 2 Sc at 3.05 Å", "Rh1": "4 B at 2.25 Å, 6 Rh (4 at 2.70 and 2 at 3.05 Å) and 4 Sc at 2.74 Å", "Rh2": "2 B at 2.17 Å (89° apart), 2 Cu at 2.59 Å, 6 Rh at 2.70 to 3.05 Å and 4 Sc (2 at 2.82 and 2 at 2.91 Å)", "Cu": "8 Rh at 2.59 Å [cube]", "B": "6 Rh (4 at 2.17 and 2 at 2.25 Å) and 3 Sc (1 at 2.58 and 2 at 2.82 Å)"}, "shortest_distances_of_other_pairs_Å": {"Cu–Cu": 3.05, "Sc–Cu": 3.4}, "lowest_mixture_of_other_formulas": [{"formula": "ScRh3B", "space_group": "Pm-3m", "share_of_atoms": 0.667, "formation_energy_eV_per_atom": -0.801, "structure_is_from": "the Materials Project"}, {"formula": "Sc3Rh5B2", "space_group": "P4/mbm", "share_of_atoms": 0.191, "formation_energy_eV_per_atom": -0.943, "structure_is_from": "the Materials Project"}, {"formula": "Cu", "share_of_atoms": 0.1}, {"formula": "Sc2RhB6", "space_group": "Pbam", "share_of_atoms": 0.043, "formation_energy_eV_per_atom": -0.787, "structure_is_from": "the Materials Project"}], "energy_above_that_mixture_meV_per_atom": -31}, "notes_on_the_results": {"notes": ["The formation energy is relative to hcp Sc (ferromagnetic in r²SCAN, unlike the real metal; the moments lower it by about 40 meV per atom), fcc Rh, fcc Cu and α-rhombohedral B.", "The relaxed crystal is itself among the listed phases, one from Alexandria.", "No lower state came from starting with parallel or opposed spins."]}, "run_times": {"relaxation_and_ground_state": ["r²SCAN single point, 7 runs (20 atoms): from 13 s (144 k-points, light settings) to 33 s (126 k-points, spin-polarised, light settings) on 4 vCPUs (AMD EPYC), summing to 2.9 min.", "r²SCAN single point, 6 runs: from 11 s (20 atoms, 352 k-points) to 30 s (40 atoms, 72 k-points, spin-polarised, light settings) on 16 vCPUs, summing to 1.9 min.", "r²SCAN relaxation (20 atoms, 144 k-points, 5 steps): 13 s on 16 vCPUs (AMD EPYC).", "r²SCAN single point with band energies (20 atoms, 162 k-points, bands at 114 k-points): 12 s on 16 vCPUs (AMD EPYC).", "Together these used 48 vCPU-minutes."]}}